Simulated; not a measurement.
{"material": "NiBi₂ on c-BN(001)", "family": "contacts to nitride semiconductors", "design": {"semiconductor": "c-BN", "face": "(001)", "contact": "NiBi2"}, "name": "NiBi₂ on c-BN(001)", "semiconductor": "c-BN", "semiconductor_face": "(001)", "contact": "NiBi2", "contact_structure": "relaxed from COD 4003075", "contact_space_group": "C2/m", "spin": "none, so any magnetic order is left out", "terminating_element": null, "segregated_element": null, "method": "Periodic cells of alternating semiconductor and contact, each with two interfaces and its own orientation of the contact, which takes the strain. The learned potential PET-MAD chose each cell's endings and arrangement. Our DFT code then relaxed all but the semiconductor's middle in r²SCAN (PAW, 480 eV). A barrier joins r²SCAN's Fermi level to the bulk's HSE06 band edges through the electrostatic potential in that middle, with spin–orbit coupling in the valence edge. It and the interface energy are means of the cell's two interfaces. The interface energy is against the bulk semiconductor and the strained contact, whose strain energy is the learned potential's, at the chemical potentials given, which are in the middle of any range that is left free, and against the pure element for any added atoms. That with no reservoir has each cell at the potentials that favour it least, of those that the two crystals allow. A relaxation has settled once its forces are under 0.12 eV/Å and the next step promises under 0.03 eV, or once they are under 0.35 eV/Å and two steps have gained under 0.03 eV.", "check_against_measurements": {"summary": "This method failed its comparison with measurements on such contacts. Against published electron barriers of 13 contacts on GaN and AlN, it was 1.16 eV off (root mean square), though studies of n-type and p-type layers differ by more than that among themselves. Within one study, the difference between two contacts was 1.00 eV off, which is worse than the 0.42 eV of predicting none. AlGaN₂, BN, most compounds and interface energies are unchecked. That comparison came before the search was made to favour stoichiometric faces, and a rerun of most of its cases was still worse than predicting none. The calculated gaps of GaN and AlN are 3.15 and 5.61 eV, against a measured 3.43 (Liu et al., MRS Proceedings) and 6.02 (Physical Review B 82, 075208, 2010). So these values are this method's, and aren't known to be a real contact's.", "properties": {}}, "notes": ["with one cell, the barrier is that of the arrangement found, and another search could give a different one", "every interface is clean and at 0 K; the search lets the outer 3 to 4 Å of each crystal mix, which for a reactive metal can take up most or all of the contact, as that may be only 11 Å thick", "the search is short and can miss the lowest arrangement, and the barriers have no image lowering or band bending", "the k-mesh is shifted to leave out the zone's centre, so states at a band's very edge aren't sampled; a negative barrier means that the Fermi level lies in the band, and its size is rough", "VASP supplied the band edges' small steps from the k-mesh to the true extrema, and the spin–orbit shift", "in choosing the cells, any more or less N than a stoichiometric face has was priced at whichever end of the semiconductor's range of chemical potentials favours it least"], "electron_barrier_eV": 2.64, "hole_barrier_eV": 3.14, "hse06_band_gap_eV": 5.78, "interface_energy_J_per_m2": 5.12, "interface_energy_with_no_reservoir_J_per_m2": 5.12, "values_are": "means over the cells", "cells_without_a_result": 0, "barrier_standard_error_eV": 0.27, "barrier_standard_error_is": "from the 0.27 eV by which such a contact's cells usually scatter", "chemical_potentials_against_the_elements_eV": {"B": -1.32, "N": -1.32, "Ni": 0.02, "Bi": 0.02}, "cells": [{"contact_face": "(310)", "contact_strains_percent": [3.4, 2.7], "area_angstrom2": 52.2, "formula": "B72Bi20N72Ni11", "electron_barrier_eV": 2.64, "hole_barrier_eV": 3.14, "interface_energy_J_per_m2": 5.12, "rough_electron_barriers_at_the_semiconductors_upper_and_lower_faces_from_the_field_in_its_middle_eV": [2.81, 2.48], "k_mesh": [6, 4, 1], "largest_force_eV_per_angstrom": 0.201, "relaxation_settled": true, "thickest_mixed_layer_angstrom": 0.0, "contact_atoms": 31, "contact_atoms_over_3.6_angstrom_from_the_semiconductors": 20, "structure_from_the_learned_potential": {"lattice_angstrom": [[-2.555, 5.11, 0.0], [-7.665, -5.11, 0.0], [-4.598, -1.983, 32.414]], "species": ["Ni", "Bi", "Bi", "Ni", "Bi", "Bi", "Bi", "Ni", "N", "N", "N", "N", "B", "B", "B", "B", "B", "B", "B", "B", "N", "N", "N", "N", "N", "N", "N", "N", "B", "B", "B", "B", "B", "B", "B", "B", "N", "N", "N", "N", "N", "N", "N", "N", "B", "B", "B", "B", "B", "B", "B", "B", "N", "N", "N", "N", "N", "N", "N", "N", "B", "B", "B", "B", "B", "B", "B", "B", "N", "N", "N", "N", "N", "N", "N", "N", "B", "B", "B", "B", "B", "B", "B", "B", "N", "N", "N", "N", "N", "N", "N", "N", "B", "B", "B", "B", "B", "B", "B", "B", "N", "N", "N", "N", "N", "N", "N", "N", "B", "B", "B", "B", "B", "B", "B", "B", "N", "N", "N", "N", "N", "N", "N", "N", "B", "B", "B", "B", "B", "B", "B", "B", "N", "N", "N", "N", "N", "N", "N", "N", "B", "B", "B", "B", "B", "B", "B", "B", "N", "N", "N", "N", "Ni", "Ni", "Bi", "Bi", "Ni", "Bi", "Bi", "Ni", "Bi", "Bi", "Ni", "Bi", "Bi", "Ni", "Bi", "Bi", "Bi", "Ni", "Bi", "Bi", "Ni", "Bi", "Bi"], "cartesian_positions_angstrom": [[-0.974, 0.472, -12.153], [-6.242, -4.069, -11.389], [-3.305, 1.078, -11.198], [-1.268, 2.473, -10.079], [-6.61, -1.218, -9.841], [-3.241, 4.226, -9.862], [-6.124, 2.86, -9.152], [-8.99, 0.507, -8.722], [-1.25, 2.449, -8.151], [-3.834, -0.048, -8.139], [-6.442, 0.137, -8.105], [-6.364, -2.723, -8.074], [-5.138, 0.038, -7.347], [-7.666, -2.609, -7.289], [-7.592, 0.033, -7.186], [-5.232, -2.562, -7.128], [-2.236, 2.525, -7.165], [-2.864, 0.006, -7.141], [-9.926, 0.006, -7.128], [-5.305, 2.579, -7.063], [-2.546, 3.818, -6.392], [-2.535, -1.252, -6.347], [-2.562, 1.274, -6.356], [-7.66, -1.286, -6.327], [-5.131, -1.261, -6.319], [-5.113, 1.316, -6.334], [-7.664, -3.874, -6.296], [-7.664, 1.284, -6.265], [-3.82, 3.839, -5.418], [-6.395, -1.269, -5.408], [-8.89, -1.285, -5.399], [-3.848, 1.303, -5.401], [-1.259, 1.247, -5.396], [-6.403, 1.285, -5.379], [-3.89, -1.264, -5.385], [-6.383, -3.839, -5.369], [-1.28, 2.547, -4.526], [-3.829, 2.568, -4.523], [-1.274, -0.012, -4.515], [-3.836, 0.009, -4.522], [-3.833, -2.537, -4.51], [-6.386, 0.008, -4.507], [-8.944, -0.016, -4.504], [-6.398, -2.553, -4.511], [-2.556, -0.002, -3.607], [-2.551, 2.557, -3.609], [0.002, -0.008, -3.596], [-7.666, -2.556, -3.607], [-7.662, -0.002, -3.6], [-5.118, -2.552, -3.602], [-5.113, 0.001, -3.606], [-5.112, 2.564, -3.604], [-2.555, 1.278, -2.71], [-2.555, 3.832, -2.71], [-7.665, -3.832, -2.71], [-7.665, -1.278, -2.71], [-7.665, 1.278, -2.71], [-5.11, -1.278, -2.71], [-5.11, 1.278, -2.71], [-2.555, -1.278, -2.71], [-3.832, 3.832, -1.807], [-1.278, 1.278, -1.807], [-8.942, -1.278, -1.807], [-6.387, -3.832, -1.807], [-6.387, -1.278, -1.807], [-6.387, 1.278, -1.807], [-3.832, -1.278, -1.807], [-3.832, 1.278, -1.807], [-1.278, 0.0, -0.903], [-1.278, 2.555, -0.903], [-8.942, 0.0, -0.903], [-6.387, -2.555, -0.903], [-6.387, 0.0, -0.903], [-6.387, 2.555, -0.903], [-3.832, 0.0, -0.903], [-3.832, 2.555, -0.903], [-2.555, 2.555, 0.0], [0.0, 0.0, 0.0], [-7.665, -2.555, 0.0], [-7.665, 0.0, 0.0], [-5.11, -2.555, 0.0], [-5.11, 0.0, 0.0], [-5.11, 2.555, 0.0], [-2.555, 0.0, 0.0], [-2.555, 3.832, 0.903], [-7.665, -3.832, 0.903], [-7.665, -1.278, 0.903], [-7.665, 1.278, 0.903], [-5.11, -1.278, 0.903], [-5.11, 1.278, 0.903], [-2.555, -1.278, 0.903], [-2.555, 1.278, 0.903], [-1.278, 1.278, 1.807], [-8.942, -1.278, 1.807], [-6.387, -3.832, 1.807], [-6.387, -1.278, 1.807], [-6.387, 1.278, 1.807], [-3.832, -1.278, 1.807], [-3.832, 1.278, 1.807], [-3.832, 3.832, 1.807], [-1.278, 2.555, 2.71], [-8.942, 0.0, 2.71], [-6.387, -2.555, 2.71], [-6.387, 0.0, 2.71], [-6.387, 2.555, 2.71], [-3.832, 0.0, 2.71], [-3.832, 2.555, 2.71], [-1.278, 0.0, 2.71], [0.0, -0.003, 3.616], [-7.663, -2.559, 3.601], [-7.665, -0.004, 3.595], [-5.11, -2.553, 3.596], [-5.108, -0.007, 3.593], [-5.108, 2.56, 3.592], [-2.554, 0.006, 3.6], [-2.556, 2.565, 3.617], [-5.106, 1.276, 4.496], [-5.106, -1.285, 4.501], [-2.548, -1.27, 4.5], [-7.66, -1.288, 4.504], [-7.672, 1.276, 4.509], [-2.552, 1.287, 4.518], [-7.659, -3.836, 4.524], [-2.548, 3.84, 4.538], [-6.379, 1.284, 5.358], [-3.837, 1.293, 5.387], [-3.82, -1.279, 5.38], [-6.384, -1.3, 5.381], [-6.387, -3.841, 5.399], [-1.276, 1.277, 5.406], [-3.839, 3.842, 5.426], [-8.924, -1.279, 5.43], [-6.374, -0.046, 6.274], [-3.823, -2.525, 6.288], [-3.838, -0.021, 6.303], [-3.859, 2.563, 6.325], [-6.38, -2.542, 6.332], [-1.291, 0.002, 6.345], [-8.919, -2.539, 6.356], [-8.904, -0.021, 6.363], [-7.611, 0.253, 7.035], [-5.128, 2.356, 7.08], [-2.581, 0.281, 7.072], [-7.647, -2.84, 7.095], [-5.109, -0.05, 7.184], [-5.063, -2.538, 7.266], [-2.542, 2.584, 7.38], [-2.553, 5.091, 7.425], [-7.387, 1.222, 8.048], [-2.649, 1.247, 8.088], [-7.624, -3.787, 8.126], [-2.576, 3.826, 8.191], [-5.531, 1.294, 8.644], [-5.139, -1.102, 8.846], [-4.476, 3.56, 9.485], [-6.131, -3.332, 9.753], [-3.475, 0.763, 9.694], [-1.523, 2.076, 10.797], [-5.778, 0.256, 11.128], [-3.845, 2.627, 11.865], [-9.774, -0.58, 12.829], [-3.035, -0.351, 12.439], [-1.888, 1.793, 13.413], [-7.116, -2.242, 13.939], [-4.17, 2.328, 14.597], [-9.455, -1.586, 15.296], [-7.759, 0.344, 16.04], [-8.972, -4.535, 15.683], [-9.113, -5.087, 18.718], [-7.248, -2.525, 16.591], [-5.005, -1.188, 17.327], [-9.514, -2.012, 17.956], [-7.301, -0.596, 18.537], [-5.522, 1.082, 19.698], [-6.405, -3.62, 18.996]]}, "structure_relaxed_in_r2scan": {"lattice_angstrom": [[-2.555, 5.11, 0.0], [-7.665, -5.11, 0.0], [-4.469, -2.923, 32.107]], "species": ["Ni", "Bi", "Bi", "Ni", "Bi", "Bi", "Bi", "Ni", "N", "N", "N", "N", "B", "B", "B", "B", "B", "B", "B", "B", "N", "N", "N", "N", "N", "N", "N", "N", "B", "B", "B", "B", "B", "B", "B", "B", "N", "N", "N", "N", "N", "N", "N", "N", "B", "B", "B", "B", "B", "B", "B", "B", "N", "N", "N", "N", "N", "N", "N", "N", "B", "B", "B", "B", "B", "B", "B", "B", "N", "N", "N", "N", "N", "N", "N", "N", "B", "B", "B", "B", "B", "B", "B", "B", "N", "N", "N", "N", "N", "N", "N", "N", "B", "B", "B", "B", "B", "B", "B", "B", "N", "N", "N", "N", "N", "N", "N", "N", "B", "B", "B", "B", "B", "B", "B", "B", "N", "N", "N", "N", "N", "N", "N", "N", "B", "B", "B", "B", "B", "B", "B", "B", "N", "N", "N", "N", "N", "N", "N", "N", "B", "B", "B", "B", "B", "B", "B", "B", "N", "N", "N", "N", "Ni", "Ni", "Bi", "Bi", "Ni", "Bi", "Bi", "Ni", "Bi", "Bi", "Ni", "Bi", "Bi", "Ni", "Bi", "Bi", "Bi", "Ni", "Bi", "Bi", "Ni", "Bi", "Bi"], "cartesian_positions_angstrom": [[-1.03, 1.497, -11.703], [-6.226, -4.397, -11.439], [-3.419, 2.203, -11.246], [-1.46, 3.511, -9.803], [-6.573, -1.282, -9.815], [-3.674, 5.248, -9.487], [-6.068, 2.874, -9.113], [-8.849, 0.504, -8.73], [-1.298, 2.462, -8.162], [-3.827, -0.047, -8.123], [-6.442, 0.116, -8.111], [-6.381, -2.737, -8.078], [-5.134, 0.042, -7.359], [-7.669, -2.606, -7.299], [-7.59, 0.021, -7.183], [-5.215, -2.566, -7.156], [-2.289, 2.532, -7.164], [-2.814, 0.003, -7.154], [-9.964, 0.011, -7.185], [-5.218, 2.574, -7.093], [-2.55, 3.822, -6.395], [-2.539, -1.26, -6.324], [-2.565, 1.28, -6.342], [-7.667, -1.293, -6.327], [-5.134, -1.272, -6.323], [-5.106, 1.31, -6.324], [-7.669, -3.871, -6.312], [-7.649, 1.287, -6.266], [-3.822, 3.839, -5.432], [-6.394, -1.281, -5.432], [-8.9, -1.289, -5.419], [-3.849, 1.3, -5.414], [-1.261, 1.25, -5.414], [-6.387, 1.283, -5.393], [-3.88, -1.268, -5.41], [-6.379, -3.836, -5.393], [-1.273, 2.547, -4.521], [-3.819, 2.566, -4.518], [-1.274, -0.009, -4.518], [-3.837, 0.011, -4.522], [-3.826, -2.54, -4.503], [-6.386, -0.003, -4.508], [-8.944, -0.016, -4.511], [-6.388, -2.557, -4.506], [-2.559, -0.002, -3.611], [-2.546, 2.555, -3.61], [0.005, -0.005, -3.606], [-7.657, -2.557, -3.611], [-7.662, -0.002, -3.61], [-5.109, -2.554, -3.606], [-5.113, 0.002, -3.61], [-5.106, 2.562, -3.606], [-2.555, 1.278, -2.71], [-2.555, 3.832, -2.71], [-7.665, -3.832, -2.71], [-7.665, -1.278, -2.71], [-7.665, 1.278, -2.71], [-5.11, -1.278, -2.71], [-5.11, 1.278, -2.71], [-2.555, -1.278, -2.71], [-3.832, 3.832, -1.807], [-1.278, 1.278, -1.807], [-8.942, -1.278, -1.807], [-6.387, -3.832, -1.807], [-6.387, -1.278, -1.807], [-6.387, 1.278, -1.807], [-3.832, -1.278, -1.807], [-3.832, 1.278, -1.807], [-1.278, 0.0, -0.903], [-1.278, 2.555, -0.903], [-8.942, 0.0, -0.903], [-6.387, -2.555, -0.903], [-6.387, 0.0, -0.903], [-6.387, 2.555, -0.903], [-3.832, 0.0, -0.903], [-3.832, 2.555, -0.903], [-2.555, 2.555, 0.0], [0.0, 0.0, 0.0], [-7.665, -2.555, 0.0], [-7.665, 0.0, 0.0], [-5.11, -2.555, 0.0], [-5.11, 0.0, 0.0], [-5.11, 2.555, 0.0], [-2.555, 0.0, 0.0], [-2.555, 3.832, 0.903], [-7.665, -3.832, 0.903], [-7.665, -1.278, 0.903], [-7.665, 1.278, 0.903], [-5.11, -1.278, 0.903], [-5.11, 1.278, 0.903], [-2.555, -1.278, 0.903], [-2.555, 1.278, 0.903], [-1.278, 1.278, 1.807], [-8.942, -1.278, 1.807], [-6.387, -3.832, 1.807], [-6.387, -1.278, 1.807], [-6.387, 1.278, 1.807], [-3.832, -1.278, 1.807], [-3.832, 1.278, 1.807], [-3.832, 3.832, 1.807], [-1.278, 2.555, 2.71], [-8.942, 0.0, 2.71], [-6.387, -2.555, 2.71], [-6.387, 0.0, 2.71], [-6.387, 2.555, 2.71], [-3.832, 0.0, 2.71], [-3.832, 2.555, 2.71], [-1.278, 0.0, 2.71], [-0.0, -0.007, 3.624], [-7.667, -2.558, 3.611], [-7.668, -0.011, 3.615], [-5.113, -2.554, 3.605], [-5.111, -0.006, 3.608], [-5.107, 2.56, 3.606], [-2.553, -0.002, 3.612], [-2.555, 2.563, 3.625], [-5.11, 1.276, 4.505], [-5.112, -1.286, 4.504], [-2.551, -1.272, 4.504], [-7.671, -1.293, 4.512], [-7.668, 1.278, 4.511], [-2.561, 1.284, 4.521], [-7.664, -3.837, 4.524], [-2.552, 3.837, 4.539], [-6.383, 1.292, 5.377], [-3.844, 1.298, 5.408], [-3.824, -1.277, 5.393], [-6.396, -1.298, 5.402], [-6.386, -3.837, 5.417], [-1.283, 1.279, 5.426], [-3.843, 3.84, 5.445], [-8.932, -1.28, 5.452], [-6.379, -0.035, 6.278], [-3.829, -2.524, 6.288], [-3.847, -0.024, 6.31], [-3.862, 2.559, 6.326], [-6.385, -2.544, 6.346], [-1.302, 0.008, 6.343], [-8.934, -2.539, 6.362], [-8.912, -0.013, 6.356], [-7.618, 0.252, 7.045], [-5.13, 2.378, 7.114], [-2.59, 0.251, 7.09], [-7.661, -2.842, 7.116], [-5.12, -0.072, 7.215], [-5.066, -2.514, 7.288], [-2.549, 2.585, 7.394], [-2.567, 5.102, 7.448], [-7.415, 1.227, 8.049], [-2.64, 1.241, 8.081], [-7.651, -3.778, 8.149], [-2.59, 3.829, 8.206], [-5.564, 1.313, 8.639], [-5.132, -1.095, 8.897], [-4.382, 3.592, 9.604], [-6.117, -3.362, 9.807], [-3.511, 0.946, 9.654], [-1.492, 1.812, 11.052], [-5.626, 0.216, 11.182], [-3.905, 2.13, 12.087], [-10.101, -0.766, 12.75], [-3.205, -1.002, 13.041], [-1.809, 1.192, 13.587], [-7.207, -2.336, 13.69], [-3.97, 1.91, 14.796], [-9.315, -1.734, 15.157], [-7.489, 0.344, 15.837], [-8.385, -4.677, 15.909], [-8.905, -4.831, 19.01], [-7.084, -2.376, 16.385], [-4.693, -1.206, 16.07], [-9.329, -1.952, 17.844], [-7.065, -0.605, 18.305], [-4.74, 0.446, 18.844], [-6.102, -3.389, 18.741]]}}], "run_times": ["structure search with the learned potential PET-MAD (175 atoms): 847 s on 16 vCPUs (AMD EPYC).", "r²SCAN relaxation in our DFT code (175 atoms): 361 s on 16 vCPUs (AMD EPYC).", "r²SCAN single point in our DFT code (175 atoms): 550 s on 16 vCPUs (AMD EPYC)."]}